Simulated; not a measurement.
{"fragment": "NiCl2", "formula": "NiCl2", "face": "δ-Ni₂Si(100)", "about": "Part of a network of reactions for the thermal atomic layer deposition of Ni2Si on itself. The slab was cut from the crystal at rev-vdW-DF2's lattice (a = 5.016, b = 3.715, c = 7.040 Å), and is 6.9 Å thick, with its lowest 44% of atoms held and Ni outermost. In rev-vdW-DF2 it had the lowest surface energy, by only 1 to 3%, of 57 endings of 9 low-index faces that aren't polar, each in its smallest cell, at chemical potentials midway between those of the film's equilibria with its two neighbouring solids. In rev-vdW-DF2's tests of this slab with Cl, CO and an adatom, a finer k-mesh than the energies' moved an energy of adsorption by up to 0.007 eV (0.5%), a wider cell (where the site was the same) by 0.009 eV (0.7%), and more held layers by 0.07 eV (5.0%), where the percentages are of those energies' mean size. The film is taken to be this form of the crystal, though it may grow in another, or be amorphous.", "method": "Plane-wave PAW DFT. rev-vdW-DF2 made the structures and vibrations, from starts that learned potentials proposed, and r²SCAN+rVV10, optB88-vdW and RPBE are single points on those structures. optB88-vdW is close kin to rev-vdW-DF2, so their agreement shows little, and RPBE has no dispersion, so it binds large fragments too weakly. A star marks what is adsorbed. Each fragment is alone in its cell on a clean face, where a film that grows is crowded and rough. Energies are electronic, with no zero-point energy unless they say so. The slab is Ni48Si24, with its lowest 32 atoms held, in a cell of 1.05 nm² by 22.5 Å, with a dipole correction. Its k-mesh is 2×2 shifted for structures and 3×3 for energies, which are extrapolated from a Gaussian smearing of 0.2 eV. Each energy had a search for lower electronic states. rev-vdW-DF2's also tested for a magnet, and the other methods have spin only where it found one. Free molecules and solids were relaxed in rev-vdW-DF2 too, in cells and meshes of their own, and each method has one cutoff for them and the slab. Atoms count as bonded within 1.22 times the sum of their covalent radii plus 0.1 Å, and hollows of different stacking aren't told apart. Wavenumbers are with the slab held still, so by the reduced mass the stretch of a bond to one of its atoms is too low, by up to about half where that atom is much the lighter.", "search": "The learned potential PET-MAD relaxed 112 starts, which were made by bringing the free molecule down onto the face, and as that could put its centre on the slab, 48 more that were docked. It then tried 64 changes to the lowest. Another learned potential relaxed 144 more starts. DFT relaxed 5 of the proposed structures.", "known_errors": ["Against 9 binding energies of H, O and small molecules on Ru, Rh and Ir, derived from measurements, the mean absolute error was 0.33 eV (29% of the mean size) in rev-vdW-DF2, 0.49 (43%) in r²SCAN+rVV10, 0.33 (29%) in optB88-vdW and 0.29 (25%) in RPBE. In rev-vdW-DF2, all of them were too strong. RPBE's error is mostly that of NH₃ and two alkanes, which it binds too weakly or not at all. In rev-vdW-DF2, 7 differences between them of over 0.2 eV (0.61 on average) were 25% off, and 100% had the right sign. So rev-vdW-DF2 missed our pass mark (0.2 eV and 25%, with differences under 50% off and 85% right in sign). Trends between faces are barely tested. No measured case had a halogen, a precursor or a large ligand, or was on Mo or a compound.", "In all 26 whole reactions that were checked against tabulated enthalpies (of metal halides, carbonyls and RuO₄), all four methods put the way from the gaseous precursor to the film too far uphill, by a mean 1.6 to 1.9 eV a molecule (47% to 57% of the mean size). Their spread doesn't show this error, and how it's shared among the steps is unknown.", "A random 75 early fragments were searched again, about three times as hard and from another seed. In rev-vdW-DF2 that found a state over 0.1 eV lower (3% of a mean formation energy) in 6 of them, by at most 0.8 eV. The larger ones among them had had about 50 to 65 starts on PET-MAD, where later ones have 112."], "first_starts_that_became_something_else_on_PET-MAD": {"NiCl* + Cl*": 5}, "adsorption_energy_eV": {"reaction": "NiCl2(g) → NiCl2*", "unpaired_electrons_in_the_gas": 2, "rev-vdW-DF2": -3.88, "r²SCAN+rVV10": -3.69, "optB88-vdW": -3.79, "RPBE": -2.74, "range": "1.14 eV, 32% of their mean size (0.19 eV without RPBE)", "signs": "agree"}, "formation_energy_eV": {"reaction": "Ni(solid) + 2 HCl(g) → NiCl2* + H2(g)", "rev-vdW-DF2": -2.46, "r²SCAN+rVV10": -2.62, "optB88-vdW": -2.52, "RPBE": -1.78, "range": "0.84 eV, 36% of their mean size (0.16 eV without RPBE)", "signs": "agree"}, "desorption": {"about": "Whole, by detailed balance with an ideal gas, assuming that every collision sticks with no barrier, on 15 sites a nm². It may react sooner. The adsorbate's atoms vibrate harmonically on a rigid slab, with imaginary modes and those under 50 cm⁻¹ raised to that, which understates the entropy of what is loosely bound.", "°C": [200, 300, 400], "rev-vdW-DF2_zero_point_change_on_adsorbing_eV": 0.02, "free_energy_of_adsorption_at_10_Pa_eV": {"rev-vdW-DF2": [-2.58, -2.31, -2.05], "r²SCAN+rVV10": [-2.39, -2.12, -1.86], "optB88-vdW": [-2.48, -2.21, -1.95], "RPBE": [-1.44, -1.17, -0.91]}, "log10_rate_constant_per_s": {"rev-vdW-DF2": [-23.6, -16.5, -11.6], "r²SCAN+rVV10": [-21.6, -14.9, -10.2], "optB88-vdW": [-22.5, -15.7, -10.9], "RPBE": [-11.4, -6.5, -3.1], "range": [12.2, 10.0, 8.5], "range_without_RPBE": [2.0, 1.6, 1.4]}}, "in_rev-vdW-DF2": {"bonded": "Ni to 2 Ni and 2 Si; Cl to 1 Ni; Cl to 2 Ni", "bonds_to_the_slab_Å": {"Ni1–Si(s)": [2.28, 2.3], "Ni1–Ni(s)": [2.52, 2.6], "Cl2–Ni(s)": [2.26], "Cl3–Ni(s)": [2.38, 2.4]}, "own_bonds_Å": {"Ni1–Cl2": 2.29, "Ni1–Cl3": 2.34}, "bader_charge_e": -0.78, "bader_charges_e": {"Ni1": 0.19, "Cl2": -0.49, "Cl3": -0.48}, "work_function_eV": {"clean": 4.95, "with_it": 5.33}, "d_band_centre_of_the_bonded_atoms_when_clean_eV": -1.58, "largest_move_of_a_slab_atom_Å": 0.54, "wavenumbers_cm-1": "65 82 114 137 153 173 199 225 271", "poses_and_their_eV_above_it_on_the_structures_mesh": [["Ni to 2 Ni and 2 Si; Cl to 1 Ni; Cl to 2 Ni", 0.0], ["Ni to 2 Ni and 1 Si; Cl to 1 Ni (×2)", 0.25], ["Ni to 4 Ni and 1 Si; Cl to 2 Ni; Cl to 1 Ni", 0.25], ["Ni to 4 Ni and 1 Si; Cl to 1 Ni; Cl to 2 Ni", 0.25]], "structure_Å": "Ni1 0.00 0.00 0.54; Cl2 -0.39 -1.80 1.90; Cl3 1.36 1.48 1.73; Ni(s) -0.73 -0.82 -1.82; Ni(s) 0.95 1.09 -1.52; Si(s) 1.51 -1.11 -0.76; Si(s) -1.24 1.48 -0.71; Ni(s) -0.10 -2.70 -0.15; Ni(s) 2.84 0.64 0.06; Ni(s) 0.43 2.93 0.07"}, "run_times": ["a search for a fragment's poses with the learned potential PET-MAD (75 atoms): 474 s on 16 vCPUs (AMD EPYC).", "relaxations with a learned potential, and not DFT (75 atoms): 19 s on one shared H100.", "rev-vdW-DF2 relaxation of a slab, 6 runs (72 to 75 atoms): 23 to 119 s each on 16 vCPUs (AMD EPYC).", "rev-vdW-DF2 single point on a slab, with a search for lower electronic states, 3 runs (72 to 75 atoms): 21 to 249 s each on 16 vCPUs (AMD EPYC).", "r²SCAN+rVV10 single point on a slab, with a search for lower electronic states, 2 runs (72 to 75 atoms): 89 to 131 s each on 16 vCPUs (AMD EPYC).", "optB88-vdW single point on a slab, with a search for lower electronic states, 2 runs (72 to 75 atoms): 32 to 36 s each on 16 vCPUs (AMD EPYC).", "RPBE single point on a slab, with a search for lower electronic states, 2 runs (72 to 75 atoms): 26 to 29 s each on 16 vCPUs (AMD EPYC).", "rev-vdW-DF2 force constants of an adsorbate by finite differences in the DFT code (75 atoms): 224 s on 16 vCPUs (AMD EPYC)."]}